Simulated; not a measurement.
{"formula": "NiInGaO4", "space_group": "Imma", "property": "magnetic ordering temperature, exchange couplings and magnons", "method": {"name": "r²SCAN+U (U = 2.4 eV on Ni) fit to collinear orders' energies, with a classical Monte Carlo", "program": "The DFT code and UppASD 6.0.2", "known_error": "On oxides and fluorides with a U it was mostly too low, and came within a quarter of the measured ordering temperature for 7 of 9 in our first test but only 1 of 11 in a second, where it gave 0.1 to 2 times the measured one, and it was far too high for a ferromagnetic iodide."}, "notes": ["These values belong to the calculated collinear order, which may well not be the real one, and another order would have others.", "The couplings are from the energies of collinear orders, with the relaxed crystal held. 15 runs were made, in cells of up to 28 atoms. The k-meshes have 32 to 64 points.", "The model leaves out anisotropy, which can hold a collinear order against a small gain.", "The Curie–Weiss temperature is much rougher than an ordering temperature, and can have the wrong sign where couplings compete.", "A coupling's neighbours are the number of such pairs that an atom of its first site has, on average.", "With the same couplings, quantum spins S would have mean-field and Curie–Weiss temperatures (S + 1)/S times as large as these classical ones.", "With a U the couplings and magnons may still be too strong. Classical spins order too low, which can hide that in the temperature.", "The remaining notes are on the crystal's structure and ground state.", "In our tests on oxides of divalent Mn or Ni, the gap in r²SCAN with a U was mostly too narrow, by up to 1.8 eV.", "r²SCAN+U can choose the wrong magnetic order, or give one to a crystal that really has none."], "caution": "Some of these results are doubtful; see the notes after them.", "values": {"neel_temperature_K": null, "mean_field_temperature_K": null, "curie_weiss_temperature_K": -18, "model_keeps_the_order": false, "magnon_bandwidth_meV": null, "mean_spins_with_what_they_induce_μB": {"Ni": 2.0}, "chief_couplings": [{"pair": "Ni–Ni", "distance_Å": 3.0, "neighbours": 2, "spins": "parallel", "J_meV": 1.97}, {"pair": "Ni–Ni", "distance_Å": 5.25, "neighbours": 4, "spins": "opposed", "J_meV": 0.12}, {"pair": "Ni–Ni", "distance_Å": 6.0, "neighbours": 2, "spins": "parallel", "J_meV": -0.62}, {"pair": "Ni–Ni", "distance_Å": 6.05, "neighbours": 4, "spins": "opposed", "J_meV": -0.91}, {"pair": "Ni–Ni", "distance_Å": 6.05, "neighbours": 4, "spins": "opposed", "J_meV": -0.58}, {"pair": "Ni–Ni", "distance_Å": 6.16, "neighbours": 2, "spins": "parallel", "J_meV": -0.9}, {"pair": "Ni–Ni", "distance_Å": 6.85, "neighbours": 4, "spins": "parallel", "J_meV": -0.02}]}, "structure": {"cell": {"a": 5.998, "b": 6.157, "c": 8.508}, "sites": [["Ni", "4c", 0.25, 0.25, 0.25], ["In", "4a", 0, 0, 0], ["Ga", "4e", 0, 0.25, 0.6275], ["O", "8h", 0, 0.0074, 0.2524], ["O", "8i", 0.2499, 0.25, 0.4945]], "relaxed_in": "r²SCAN+U (U = 2.4 eV on Ni)", "starting_structure": "a calculated one from the Alexandria database"}, "ground_state": {"method": "r²SCAN+U", "program": "dft", "energy_above_hull_meV_per_atom": 43, "magnetic_order": "antiferromagnetic"}, "notes_on_the_results": {"notes": ["They are fitted to E = −Σ J e·e over pairs of unit vectors, so a positive J favours parallel spins. There are 7 couplings, out to 6.8 Å, which take in those of longer bonds. The fit misses the energies by 0.01 meV per spin, where those energies span 9.8 meV per spin.", "All of one atom's couplings add up to: Ni +6.28 meV. In such a sum each counts as positive where it favours this order. In the model, parallel spins lie 5.5 meV per spin above this order, with the structure held.", "Cooled in UppASD, the model ends in a spiral or canted state, 0.13 meV per spin below this order. That gain is 4.1% of the cooled state's energy. In that state the Ni–Ni pairs at 6.05 Å that are opposed in this order have a mean cosine of −0.71, and the Ni–Ni pairs at 6.16 Å that are parallel in this order have a mean cosine of 0.00.", "In a classical Monte Carlo (UppASD) the cooled state orders at 14 K, against 25 K in mean field. Since that state isn't the collinear order that was calculated, neither of its temperatures is given as a value."]}, "run_times": {"this_property": ["r²SCAN+U single point, 5 runs (spin-polarised): from 18 s (14 atoms, 4×4×4 k-mesh) to 36 s (28 atoms, 36 k-points) on 4 vCPUs (AMD EPYC), summing to 2.3 min.", "r²SCAN+U single point, 10 runs (28 atoms, spin-polarised): from 6 s to 13 s (both of those: 32 k-points) on 16 vCPUs (AMD EPYC), summing to 1.7 min.", "UppASD, classical Heisenberg Monte Carlo temperature scan with the model's ground state (4 spins and 44 couplings per cell, supercells of some thousands of spins): 25 s on 16 vCPUs (AMD EPYC).", "Together these used 44 vCPU-minutes."]}}